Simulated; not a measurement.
{"formula": "BaWO4", "space_group": "P2_1/c", "property": "point defect", "of": {"defect": "N on O's site", "site": ["O", "4e", 0.2235, 0.7264, 0.5465]}, "method": {"name": "r²SCAN supercell at one k-point, searched from several starting structures in PBEsol, relaxed in VASP, given its energies by single points in our DFT code, corrected for its size, and set against HSE06's band edges", "program": "VASP 6.6.1 for the supercells' structures, with our DFT code for their energies, our DFT code for the band edges and the permittivity, and pydefect 0.10.1 for the correction", "known_error": "Twenty-four acceptors' levels were 0.26 eV from measured ones on average, and mostly too deep; formation energies were 0.5 eV off for Schottky and Frenkel pairs, nearly all in halides, and a like calculation of neutral oxygen vacancies was 0.8 eV off. All those tests but the oxygen vacancies' had VASP's energies for the supercells, and not our DFT code's. The cells weren't relaxed again in our DFT code, which would usually change the energies only slightly. A capture's relaxation and emission peak are more sensitive to that."}, "notes": ["The remaining notes are on the crystal's structure and ground state.", "A real form can lie above another if it is made at high pressure or temperature. DFT can also misrank two forms, as r²SCAN puts rutile above anatase, and hcp Co above bcc.", "In a wide-gap oxide of Ti, V, Nb, Ta, Mo or W, the gap in r²SCAN is typically 0 to 15% below the measured edge of absorption, by our tests."], "caution": "Some of these results are doubtful; see the notes after them.", "values": {"host_band_gap_eV": 5.13, "stable_charges": null, "transition_levels": [{"charges": "+3/+2", "above_valence_band_eV": null, "below_conduction_band_eV": null}, {"charges": "+2/+1", "above_valence_band_eV": null, "below_conduction_band_eV": null}, {"charges": "+1/-1", "above_valence_band_eV": 2.16, "below_conduction_band_eV": 2.97}], "formation_energy_with_fermi_level_at_valence_band_top_eV": {"+3": null, "+2": null, "+1": 0.45, "0": 2.62, "-1": 4.77}, "formation_energy_with_fermi_level_in_mid_gap_eV": 2.2, "growth_for_these_energies": {"favours_the_defect": "most", "chemical_potentials_from_elements_at_0_K_eV": {"N": -1.03, "O": -3.42}, "in_equilibrium_with": ["N₂ gas at 1000 K and 1 bar", "elemental W", "solid Ba₃W₂O₉ from the Materials Project"]}, "unpaired_electrons": {"+3": null, "+2": null, "+1": 0, "-1": 0}, "capture_of_a_carrier": {"charge_before": 0, "captures": "electron", "zero_phonon_line_eV": 2.99, "relaxation_energy_eV": 1.3, "mean_phonon_energy_meV": 57, "huang_rhys_factor": null, "classical_barrier_to_nonradiative_capture_eV": null, "emission_peak_if_radiative_eV": 1.68, "emission_width_at_300_K_eV": 0.72}}, "structure": {"cell": {"a": 7.513, "b": 7.168, "c": 14.758, "beta": 116.23}, "sites": [["Ba", "4e", -0.0002, 0.1539, 0.1574], ["Ba", "4e", 0.4969, 0.5633, 0.8536], ["W", "4e", 0.0112, 0.1563, 0.4186], ["W", "4e", 0.4269, 0.5546, 0.5838], ["O", "4e", 0.1237, 0.0736, 0.5746], ["O", "4e", 0.1437, 0.7515, 0.7056], ["O", "4e", 0.1606, 0.1358, 0.974], ["O", "4e", 0.1779, 0.0232, 0.3875], ["O", "4e", 0.2235, 0.7264, 0.5465], ["O", "4e", 0.3797, 0.0856, 0.1718], ["O", "4e", 0.374, 0.1885, 0.83], ["O", "4e", 0.4223, 0.635, 0.4464]], "relaxed_in": "r²SCAN", "starting_structure": "a calculated one from the Materials Project"}, "ground_state": {"method": "r²SCAN", "program": "our DFT code", "energy_above_hull_meV_per_atom": 35, "magnetic_order": "none"}, "notes_on_the_results": {"notes": ["Charges from +3 to −1 were calculated, in a supercell of 96 atoms whose images lie 10.4 Å apart. There, at one mean-value k-point, away from Γ, VASP relaxed 18 defect structures with PBEsol, and then, with r²SCAN, the best at each charge that the defect held. A relaxation stops, often at its first step in the second functional, once it is predicted to gain under 4 meV more in the first or 8 meV in the second, and that gain is counted. One that runs out of steps may have up to 50 meV left. The size correction (after Kumagai and Oba) uses a static permittivity of 13.5 to 18.4 by axis. Of three sites it is on the one that is lowest at a charge of −1, by 0.04 and 0.05 eV in PBEsol. Its other charges were started only there, and on another site its levels may differ. Of the eight sites that O has, only three were calculated.", "Aligned by the mean electrostatic potential, HSE06's valence-band top lies 0.71 eV below r²SCAN's, and its conduction-band bottom 0.41 eV above r²SCAN's, whose gap is 4.02 eV with the supercell's settings. These values leave out spin–orbit coupling, which narrows the ground state's gap by 0.06 eV. Unless it is said below, a deep level stays put while those edges move, so its depth changes by that edge's shift.", "The formation energies and levels are from single points in our DFT code with r²SCAN, at the same k-point, on the structures that VASP relaxed: the perfect cell's and the defect's at charges of +3, +2, +1, 0 and −1. The elements' energies are our DFT code's too, as the chemical potentials are. The structures, the spins, the orbitals that decide which states count and the relaxation that follows a capture are VASP's. So are r²SCAN's own gap and band edges above, and the energy by which the perfect crystal traps a carrier, which therefore compares only roughly with the energies here.", "The level (+1/−1) takes more than one electron at once, but there the charge 0 lies 0.01 eV higher, so near that a negative U isn't shown.", "At a charge of −1, it has 2 W at 1.81 to 2.07 Å, where O had 2 W at 1.85 to 2.21 Å. At a charge of +1, it has 1 O at 1.50 Å and 2 W at 2.01 to 2.06 Å, where O had 2 W at 1.85 to 2.21 Å, and lies 0.4 Å off the site, and one O atom has moved 0.9 Å towards the defect's site. At a charge of +2, with one unpaired electron and 80% of the atoms' spin on one N and one O, it has 1 O at 1.36 Å and 1 W at 2.08 Å, where O had 2 W at 1.85 to 2.21 Å (of which 1 W is now 2.17 Å away), and lies 0.6 Å off the site, and one O atom has moved 0.8 Å towards the defect's site. At a charge of +3, it has 1 O at 1.23 Å and 1 W at 2.08 Å, where O had 2 W at 1.85 to 2.21 Å (of which 1 W is now 2.46 Å away), and lies 1.3 Å off the site, and one O atom has moved 0.9 Å towards the defect's site.", "At a charge of 0 the defect can capture an electron from the conduction-band bottom, which frees 2.99 eV. The atoms then move, by 3.9 amu^½ Å in mass-weighted distance, and give 1.30 eV to phonons, so the emission peaks at 1.68 eV. Of that relaxation, 0.32 eV is the correction for the cell's size, mostly for the ions' polarisation beyond it. The motion and its forces are only those within the cell. By the forces that set off that motion, the phonons' mean energy is 57 meV. That makes the band 0.64 eV wide at half its height in the cold, and 0.72 eV at 300 K. The classical barrier to capture and the Huang–Rhys factor are too sensitive to the small forces that were left on the initial structure to be given. Any error in HSE06's gap passes into these energies. This capture is at the level (0/−1), 2.15 eV above the valence-band top and 2.99 eV below the conduction-band bottom. That isn't among the levels above, since the state at a charge of 0 misses being stable by 0.01 eV where it comes nearest. In that state, with one unpaired electron and 62% of the atoms' spin on one N, it has 2 W at 1.93 to 2.18 Å, where O had 2 W at 1.85 to 2.21 Å. Stiff modes rule the phonons' mean energy, so a Huang–Rhys factor made from it would be a lower bound. The electron is taken from its band's edge, though by this method it first traps itself in this crystal, by 0.61 eV, which would lower the zero-phonon line by as much. In our tests in GaN, this method's emission peaks were 0.15 to 0.9 eV too low.", "N₂ and O₂ are taken as no richer than at 1000 K and 1 bar, and all else is at 0 K. With the Fermi level near enough to the valence-band top, or less than 0.37 eV below the conduction-band bottom, its energy is below zero, so it would form until it had pushed the Fermi level back.", "By this method, the last hole at a charge of +3 is bound hardly more deeply, if at all, than one that traps itself in the perfect crystal, which gains 0.72 eV with its self-interaction avoided. So it may belong or pass to the host, and that charge may not be stable. No charge more positive than +3 was calculated, though it may reach one, so a level may be missing, and the formation energy too high. Only the nearest neighbours are listed, so longer bonds may be left out. In such a compound of W, HSE06's gap may be too wide as well as too narrow, and the levels' depths err with it. The edges' error also passes into the formation energies of charged states, and of those with a shallow or localised carrier.", "With two or more holes, this defect may have a lower structure than the search found, since the atoms around it can then bond or move in more ways than were tried. So the values that this is likeliest to change aren't given, and the others are for the structures that were found.", "The remaining notes are on the crystal's structure and ground state.", "The crystal lies 35 meV per atom above another structure of this formula, one from the Materials Project in space group I4_1/a."]}, "run_times": {"this_property": ["Our DFT code, r²SCAN single point (48 atoms, 18 k-points): 12 s on 16 vCPUs (AMD EPYC).", "Our DFT code, r²SCAN single point, 6 runs (96 atoms, 1 k-point): from 72 s (charged cell) to 6.7 min (spin-polarised) on 4 vCPUs (Intel Xeon), summing to 16 min.", "Our DFT code, HSE06 single point with band energies (48 atoms, 8 k-points, bands at 1 k-point): 2.3 min on 32 vCPUs (AMD EPYC).", "Our DFT code, r²SCAN single point with band energies (48 atoms, 32 k-points, bands at 4 k-points): 16 s on 16 vCPUs (AMD EPYC).", "Our DFT code, r²SCAN DFPT Γ-point phonons, permittivity and Born charges with their ground state (48 atoms, 18 k-points, further k-points of its own for the field's response): 4.6 min on 16 vCPUs (AMD EPYC).", "pydefect, finite-size charge corrections, 21 runs: 2 to 4 s each on 4 vCPUs, summing to 60 s.", "Its runs, timed or not, include those on the perfect crystal, and any on an element, but not those behind its hull of competing phases."]}}